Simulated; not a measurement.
{"formula": "Tb5NiPb3", "space_group": "P6_3/mcm", "property": "electron–phonon coupling and superconductivity", "method": {"name": "An attempt at harmonic phonons and their coupling to the electrons by linear response in r²SCAN, without spin–orbit coupling", "program": "our DFT code", "known_error": "In our tests, several metals that have been made had an imaginary phonon in PBEsol, and of the 48 that didn't, three had one in r²SCAN."}, "notes": ["The remaining notes are on the crystal's structure and ground state.", "Tb is calculated as trivalent, with its 4f electrons held in the core, so their moment and levels are left out. Its PAW file is pslibrary's, regenerated with an added f projector that was set by agreement with VASP.", "The ground state's values with spin–orbit coupling are our DFT code's without it, plus the changes that VASP finds in r²SCAN, since our DFT code can't add it with our PAW files that hold 4f electrons in the core."], "structure": {"cell": {"a": 9.138, "c": 6.748}, "sites": [["Tb", "4d", "1/3", "2/3", 0], ["Tb", "6g", 0.2372, 0, 0.25], ["Ni", "2b", 0, 0, 0], ["Pb", "6g", 0.6, 0, 0.25]], "relaxed_in": "r²SCAN", "starting_structure": "a calculated one from the Materials Project"}, "values": {"electron_phonon_coupling_lambda": null, "superconducting_temperature_without_4f_moments_K": null}, "ground_state": {"method": "r²SCAN", "program": "our DFT code", "energy_above_hull_meV_per_atom": 18, "magnetic_order_without_4f_moments": "none"}, "notes_on_the_results": {"notes": ["No value is given. In r²SCAN it has an imaginary harmonic phonon, of 3.3i meV at q = (0.5, 0, 0) in the reciprocal axes of the cell that is given. The crystal may distort, or be held by its atoms' own motion, or the functional may be wrong. A mode this small can also come from too few k-points. In that phonon, Ni has 74% of the atoms' mean square displacement and Tb 23%. That displacement is 74% along c and 26% in the plane of a and b. Of the mean square motion between Ni and its nearest neighbours (Tb), 12% is along the bonds and the rest across them. Spin–orbit coupling is left out, which may matter with Pb."]}, "run_times": {"this_property": ["Our DFT code, r²SCAN single point (18 atoms, 36 k-points): 37 s on 4 vCPUs (Intel Xeon).", "Our DFT code, r²SCAN single point (18 atoms, 288 k-points): 11 s on 16 vCPUs (AMD EPYC).", "Our DFT code, r²SCAN relaxation (18 atoms, 96 k-points, 2 steps): 8 s on 16 vCPUs (AMD EPYC).", "Our DFT code, r²SCAN DFPT electron–phonon coupling with its ground state, Boltzmann resistivity and Eliashberg equations, stopped early after an imaginary phonon (18 atoms, 4×4×4 k-mesh, 2×2×2 q-mesh): 6.1 min on 60 vCPUs (Intel Xeon).", "Together these used 6.2 vCPU-hours."]}}